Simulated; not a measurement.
{"material": "amorphous SiO₂/largely crystalline HfO₂ with an oxide layer of 75% Ac and 25% Pb", "family": "dipole layers between amorphous silica and largely crystalline hafnia", "design": {"dopant": "Pb", "codopant": "Ac", "share": 75}, "added_cations_1e14_per_cm2": {"Ac": 5.44, "Pb": 1.81}, "method": "Learned potentials made this structure. NEP89 quenched the two films, and PET-MAD relaxed them, and then, with every mass set to 25 u, melted the middle of the stack at 5000 K, held it at 3200 K for 4.5 ps, cooled it to 1400 K in 9 ps and then to 100 K, and relaxed it. r²SCAN at 500 eV (PAW, Γ point, dipole correction) then relaxed it for up to 12 steps, towards 0.12 eV/Å. Atoms tagged 0 stayed where the potentials put them, and those tagged 2 moved as one body. The undoped stacks' and crystalline oxides' values were calculated beforehand in the DFT code, with the same PAW files. A threshold shift is the vacuum step of a blank, which is the same stack with a layer of HfO₂, less this stack's.", "check_against_measurements": "This method missed its check: for six elements, differences between mean shifts were 0.32 V off, where 0.25 was allowed and predicting no change gives 0.44. That supports a large change's direction, and not its size. The other quantities are unchecked. No measured shift was compared for Ac. No measured shift was compared for Pb.", "limits": "There is no silicon channel, gate metal or fixed charge, and the layer was put at the interface by hand. The potentials have no explicit long-range electrostatics. PET-MAD's energies favour large dipoles more than r²SCAN's do, so it probably exaggerates differences between layers. The slab's free faces can set its gap. The melt's height is fixed by an assumed volume for each oxide, which the added thickness mostly repeats.", "note": "This is one small glass. Its step scatters from glass to glass by 0.6 to 1.2 V, depending on the layer, so only the mean of many is a prediction. A state's shares are as the DFT code divides it among the atoms, and another division would give other shares.", "zero_of_the_shifts": "The blank only adds HfO₂ to HfO₂, which should shift nothing, yet its vacuum step lies 0.26 ± 0.05 V from that of the stack with no layer, for an unknown cause. So the zero of these shifts is unsure by about that much, and those from the blank were mostly more negative than the measured ones.", "threshold_shift_of_all_cells_V": {"mean": -0.815, "standard_error": 0.072, "cells": 127, "mean_from_the_stack_with_no_layer": -0.549}, "r2SCAN": {"vacuum_step_hafnia_less_silica_eV": -0.59, "slab_gap_eV": 4.245, "highest_filled_state_shares": {"O": 0.95, "Si": 0.0, "Hf": 0.05, "Pb": 0.0, "Ac": 0.0}, "lowest_empty_state_shares": {"O": 0.42, "Si": 0.02, "Hf": 0.05, "Pb": 0.41, "Ac": 0.1}, "threshold_shift_V": -0.376, "largest_force_left_eV_per_angstrom": 0.065, "dopants": {"Ac": {"effective_coordination_number": 5.95, "oxygen_bond_angstrom": 2.576, "share_of_its_oxygens_on_Si": 0.56, "share_of_its_oxygens_on_Hf": 0.59}, "Pb": {"effective_coordination_number": 2.9, "oxygen_bond_angstrom": 2.286, "share_of_its_oxygens_on_Si": 0.6, "share_of_its_oxygens_on_Hf": 0.4}}, "Si_O_Si_bridges": 39, "oxygens_on_one_Si": 18, "O_O_bonds": 0}, "HSE06_on_that_structure": {"vacuum_step_hafnia_less_silica_eV": -0.69, "slab_gap_eV": 5.289}, "structure_from_the_learned_potentials": {"cell_angstrom": [10.5, 10.5, 30.0], "elements": "O Si Si Si O O O Si O O O O O O O Si O O Si Si O O Si O O Si O O Si O Si O Si O Si O O O Si O O O O O Si Si O O O Si O O O O Si O O Si O O O O O Si O Si O Si Si Si O O O O Hf O O O Hf Hf O Hf O Hf Hf O O Hf O O O O Hf O O O O Hf Hf O O O Hf O O Hf O O O O Hf O Hf Hf O O Hf Hf Hf O O O O O O O O O Hf O O Hf Hf Hf Hf O O O O Hf O O O O Pb O O Ac O O O O Ac O Ac Ac O O O Pb Ac O Ac", "tags": "0001010110010101001110110111000101111000000100001001010101111010110001011212121111122222121211121222222211212221121212112122121111212212112221111111111111111111111", "positions_angstrom": [[7.743, 0.365, 5.658], [9.655, 6.299, 8.276], [7.18, 1.645, 6.533], [8.676, 5.789, 11.081], [1.966, 5.513, 5.86], [2.364, 3.337, 9.754], [10.245, 7.582, 7.491], [2.888, 9.723, 10.338], [2.559, 0.852, 10.696], [6.762, 8.245, 5.463], [7.498, 1.3, 8.111], [4.549, 2.219, 16.785], [8.402, 5.485, 7.626], [6.06, 9.094, 12.6], [0.429, 5.288, 8.198], [10.102, 1.686, 12.371], [3.124, 0.401, 6.884], [3.268, 7.054, 7.622], [1.839, 6.234, 14.696], [6.89, 5.708, 13.316], [7.309, 5.098, 10.502], [9.973, 4.476, 5.906], [5.69, 5.25, 10.789], [2.24, 8.78, 11.456], [5.882, 6.712, 7.451], [4.563, 1.271, 15.484], [8.153, 6.441, 12.518], [4.478, 9.704, 10.638], [1.796, 0.036, 7.754], [5.55, 1.588, 6.333], [4.544, 6.226, 8.209], [1.875, 7.757, 14.085], [3.195, 3.532, 8.3], [9.251, 6.682, 9.827], [0.455, 4.383, 12.744], [8.555, 1.382, 12.151], [10.196, 3.038, 13.316], [1.057, 1.199, 8.648], [6.973, 10.341, 8.66], [4.412, 6.795, 5.324], [4.245, 4.676, 7.826], [9.366, 8.758, 5.472], [4.045, 2.17, 8.409], [5.604, 5.987, 12.277], [7.913, 9.271, 6.052], [8.308, 4.665, 6.229], [7.144, 5.593, 5.425], [2.264, 9.379, 8.8], [5.383, 2.041, 14.329], [2.872, 6.86, 6.044], [5.365, 10.351, 8.302], [4.888, 6.277, 9.792], [7.734, 9.245, 7.701], [4.212, 7.822, 16.634], [6.051, 6.814, 5.839], [0.298, 2.109, 10.968], [7.751, 3.126, 6.203], [5.902, 10.124, 11.392], [1.448, 6.146, 16.242], [6.308, 6.347, 14.669], [3.016, 1.382, 14.954], [1.903, 3.441, 7.288], [9.978, 4.938, 11.551], [0.908, 4.65, 6.766], [7.186, 4.115, 13.463], [5.241, 9.026, 16.975], [0.64, 10.018, 6.783], [0.274, 8.526, 6.292], [4.538, 0.976, 7.451], [1.534, 1.94, 9.973], [1.712, 7.989, 5.654], [7.073, 10.014, 10.227], [1.235, 2.355, 19.0], [2.086, 5.882, 22.855], [5.04, 2.385, 20.594], [10.059, 2.387, 22.648], [0.413, 5.404, 18.802], [2.087, 9.383, 22.858], [9.987, 2.436, 20.351], [4.709, 5.816, 20.494], [2.985, 6.168, 19.508], [7.415, 4.281, 19.233], [2.779, 4.024, 17.464], [3.553, 9.381, 24.255], [6.217, 0.638, 23.153], [7.332, 2.389, 22.856], [4.804, 5.887, 22.671], [6.217, 7.636, 23.154], [6.232, 2.596, 18.989], [4.848, 0.635, 24.628], [3.663, 0.992, 20.258], [7.663, 4.138, 24.672], [9.703, 9.494, 20.499], [6.108, 4.242, 21.021], [8.111, 1.539, 15.087], [7.33, 9.388, 22.858], [0.522, 2.491, 16.051], [3.552, 2.381, 24.255], [8.809, 2.386, 24.236], [10.102, 7.637, 24.603], [7.661, 0.639, 24.671], [10.058, 5.886, 22.648], [3.551, 5.881, 24.253], [4.804, 9.387, 22.672], [8.191, 8.944, 19.279], [2.326, 2.142, 16.788], [2.404, 7.631, 24.672], [8.776, 4.01, 20.773], [2.405, 4.132, 24.671], [4.848, 7.633, 24.628], [0.973, 0.632, 23.136], [3.368, 5.684, 14.533], [9.943, 5.76, 20.586], [0.972, 4.131, 23.133], [0.682, 0.641, 21.031], [2.404, 0.631, 24.676], [7.967, 7.33, 17.995], [8.809, 5.885, 24.236], [2.099, 4.297, 19.335], [0.816, 4.136, 21.01], [10.103, 4.133, 24.604], [5.527, 7.669, 20.889], [10.1, 0.636, 24.604], [4.848, 4.135, 24.63], [9.67, 7.299, 17.215], [4.805, 2.388, 22.672], [6.05, 0.568, 20.993], [2.338, 0.314, 17.491], [1.962, 0.331, 19.443], [0.223, 7.636, 20.85], [2.087, 2.38, 22.858], [4.743, 9.51, 20.469], [0.972, 7.632, 23.134], [8.808, 9.386, 24.236], [7.214, 2.106, 13.43], [7.331, 5.887, 22.856], [7.67, 5.227, 17.31], [6.774, 8.508, 16.827], [7.662, 7.636, 24.67], [6.217, 4.137, 23.154], [10.058, 9.386, 22.648], [8.91, 2.928, 18.494], [5.65, 5.53, 18.776], [0.337, 9.647, 18.906], [0.386, 8.616, 12.558], [0.346, 0.462, 13.153], [8.767, 0.845, 20.262], [1.616, 7.697, 18.064], [3.661, 3.884, 20.492], [1.955, 4.07, 12.377], [5.262, 9.729, 18.458], [5.047, 10.215, 15.793], [7.474, 0.695, 18.28], [8.217, 6.226, 19.713], [3.73, 2.579, 12.338], [4.455, 7.898, 13.754], [2.907, 9.056, 19.873], [0.517, 5.44, 14.018], [5.005, 3.837, 10.917], [10.085, 0.569, 15.4], [9.916, 4.646, 16.579], [5.853, 1.144, 11.981], [4.941, 5.118, 16.514]]}, "structure_after_r2SCAN": {"cell_angstrom": [10.5, 10.5, 30.0], "elements": "O Si Si Si O O O Si O O O O O O O Si O O Si Si O O Si O O Si O O Si O Si O Si O Si O O O Si O O O O O Si Si O O O Si O O O O Si O O Si O O O O O Si O Si O Si Si Si O O O O Hf O O O Hf Hf O Hf O Hf Hf O O Hf O O O O Hf O O O O Hf Hf O O O Hf O O Hf O O O O Hf O Hf Hf O O Hf Hf Hf O O O O O O O O O Hf O O Hf Hf Hf Hf O O O O Hf O O O O Pb O O Ac O O O O Ac O Ac Ac O O O Pb Ac O Ac", "tags": "0001010110010101001110110111000101111000000100001001010101111010110001011212121111122222121211121222222211212221121212112122121111212212112221111111111111111111111", "positions_angstrom": [[7.743, 0.365, 5.658], [9.655, 6.299, 8.276], [7.18, 1.645, 6.533], [8.592, 5.844, 11.036], [1.966, 5.513, 5.86], [2.331, 3.331, 9.735], [10.245, 7.582, 7.491], [2.88, 9.757, 10.345], [2.498, 0.87, 10.708], [6.762, 8.245, 5.463], [7.498, 1.3, 8.111], [4.331, 2.605, 16.659], [8.402, 5.485, 7.626], [6.046, 9.055, 12.554], [0.429, 5.288, 8.198], [10.031, 1.71, 12.349], [3.124, 0.401, 6.884], [3.268, 7.054, 7.622], [1.596, 6.408, 14.642], [6.79, 5.768, 13.251], [7.264, 5.146, 10.402], [9.973, 4.476, 5.906], [5.654, 5.239, 10.691], [2.26, 8.805, 11.468], [5.882, 6.712, 7.451], [4.331, 1.691, 15.342], [8.025, 6.532, 12.427], [4.467, 9.786, 10.632], [1.796, 0.036, 7.754], [5.55, 1.588, 6.333], [4.544, 6.226, 8.209], [1.628, 7.901, 13.979], [3.195, 3.532, 8.3], [9.225, 6.726, 9.794], [0.35, 4.441, 12.69], [8.472, 1.411, 12.201], [10.139, 3.074, 13.254], [1.057, 1.199, 8.648], [6.973, 10.341, 8.66], [4.412, 6.795, 5.324], [4.245, 4.676, 7.826], [9.366, 8.758, 5.472], [4.045, 2.17, 8.409], [5.491, 5.861, 12.209], [7.913, 9.271, 6.052], [8.308, 4.665, 6.229], [7.144, 5.593, 5.425], [2.264, 9.379, 8.8], [5.249, 2.438, 14.242], [2.872, 6.86, 6.044], [5.365, 10.351, 8.302], [4.854, 6.349, 9.777], [7.734, 9.245, 7.701], [3.771, 8.281, 16.399], [6.051, 6.814, 5.839], [0.203, 2.094, 10.916], [7.751, 3.126, 6.203], [5.894, 10.153, 11.415], [1.107, 6.426, 16.16], [6.147, 6.438, 14.551], [2.804, 1.88, 14.769], [1.903, 3.441, 7.288], [9.853, 4.952, 11.499], [0.908, 4.65, 6.766], [7.249, 4.213, 13.444], [4.853, 9.415, 16.773], [0.64, 10.018, 6.783], [0.274, 8.526, 6.292], [4.538, 0.976, 7.451], [1.48, 1.95, 9.976], [1.712, 7.989, 5.654], [7.061, 10.07, 10.232], [0.784, 2.855, 18.89], [1.58, 6.415, 22.694], [4.621, 2.918, 20.421], [9.553, 2.919, 22.488], [0.016, 5.902, 18.649], [1.581, 9.915, 22.697], [9.54, 2.942, 20.185], [4.263, 6.345, 20.33], [2.56, 6.661, 19.333], [7.023, 4.826, 19.139], [2.499, 4.365, 17.401], [3.047, 9.914, 24.095], [5.711, 1.171, 22.993], [6.826, 2.922, 22.696], [4.298, 6.42, 22.511], [5.711, 8.169, 22.993], [5.812, 3.18, 18.819], [4.342, 1.168, 24.468], [3.285, 1.555, 19.901], [7.157, 4.671, 24.512], [9.26, 10.002, 20.285], [5.672, 4.776, 20.882], [7.88, 1.63, 15.192], [6.824, 9.92, 22.698], [0.21, 2.82, 15.946], [3.046, 2.913, 24.095], [8.303, 2.919, 24.076], [9.596, 8.169, 24.442], [7.155, 1.172, 24.51], [9.552, 6.418, 22.488], [3.045, 6.414, 24.093], [4.298, 9.919, 22.512], [7.793, 9.451, 19.027], [2.041, 2.573, 16.602], [1.898, 8.163, 24.511], [8.368, 4.546, 20.648], [1.899, 4.664, 24.511], [4.342, 8.165, 24.468], [0.467, 1.164, 22.976], [3.116, 5.842, 14.513], [9.548, 6.295, 20.418], [0.466, 4.664, 22.973], [0.237, 1.142, 20.874], [1.898, 1.164, 24.516], [7.598, 7.795, 17.786], [8.303, 6.418, 24.075], [1.686, 4.778, 19.195], [0.39, 4.66, 20.866], [9.597, 4.666, 24.444], [5.083, 8.201, 20.754], [9.594, 1.169, 24.443], [4.342, 4.668, 24.469], [9.294, 7.767, 16.976], [4.299, 2.921, 22.512], [5.58, 1.104, 20.851], [1.938, 0.767, 17.319], [1.518, 0.852, 19.288], [-0.201, 8.17, 20.709], [1.581, 2.913, 22.697], [4.326, 10.031, 20.264], [0.466, 8.165, 22.973], [8.302, 9.918, 24.076], [7.14, 2.195, 13.466], [6.825, 6.419, 22.696], [7.3, 5.686, 17.211], [6.358, 8.845, 16.586], [7.156, 8.169, 24.51], [5.711, 4.67, 22.994], [9.552, 9.919, 22.488], [8.508, 3.443, 18.369], [5.272, 6.081, 18.663], [-0.084, 10.164, 18.705], [0.261, 8.724, 12.416], [0.271, 0.498, 13.141], [8.333, 1.346, 20.068], [1.247, 8.186, 17.852], [3.231, 4.413, 20.378], [1.845, 4.187, 12.273], [4.877, 10.119, 18.262], [4.754, 10.638, 15.619], [7.045, 1.242, 18.022], [7.835, 6.772, 19.565], [3.677, 2.746, 12.232], [4.241, 7.976, 13.592], [2.473, 9.597, 19.755], [0.348, 5.533, 13.928], [4.976, 3.825, 10.623], [9.986, 0.758, 15.437], [9.549, 5.035, 16.453], [5.811, 1.141, 12.083], [4.715, 5.3, 16.442]]}, "run_times": ["melt and quench of 2 cells with the learned potential PET-MAD, 64 runs (163 atoms): 2,033 to 6,212 s each on 4 vCPUs (AMD EPYC, Intel Xeon).", "r²SCAN relaxation, 128 runs (163 atoms): 341 to 1,994 s each on 16 vCPUs (AMD EPYC, Intel Xeon).", "HSE06 single point, 4 runs (163 atoms): 802 to 1,280 s each on 16 vCPUs (AMD EPYC, Intel Xeon)."]}